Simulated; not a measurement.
{"formula": "K6FeS4", "space_group": "P6_3mc", "property": "relaxed structure and formation energy", "method": {"name": "r²SCAN+rVV10", "program": "dft"}, "notes": ["A learned potential took the relaxation's first steps, and DFT finished it. No distortion of lower symmetry was looked for, except any that an order of spins or orbitals brings, so the crystal may be unstable against one.", "The hull is built from a list of measured and predicted phases of these elements, in the same method. Most of those were relaxed by a learned potential and then loosely by DFT, which in a few left the potential's cell as it was.", "In our tests the cohesive energies of 22 transition metals missed by 0.4 eV per atom on average, and a compound carries its elements' errors in proportion.", "A label such as K1 counts that element's sites, in the structure's order.", "The formation energy is relative to bcc K, ferromagnetic bcc Fe and orthorhombic S₈.", "Our list of phases has no other structure of this formula, so none was compared.", "Without a U, the gap in r²SCAN+rVV10 of a compound with moments on an open d shell can be several times too narrow.", "r²SCAN+rVV10 can choose the wrong magnetic order, or give one to a crystal that really has none.", "r²SCAN puts the magnetic metals Cr, Fe and Co too low in energy beside many of their compounds, so this crystal's energy above the hull may be too high."], "caution": "Some of these results are doubtful; see the notes after them.", "values": {"formation_energy_eV_per_atom": -1.193, "energy_above_hull_meV_per_atom": 26, "cohesive_energy_eV_per_atom": 3.26, "band_gap_eV": 0.49, "gap_is_direct": false, "least_direct_gap_eV": 0.51, "density_g_per_cm3": 2.23, "volume_Å3_per_atom": 28.29, "magnetic_order": "antiferromagnetic", "kind_of_order_is_decided_in_this_method": false, "net_moment_μB_per_formula_unit": 0.0, "dimensions_of_bonding": 3, "is_polar": true, "nearest_neighbours_Å": {"Fe–S": 2.4, "K–S": 3.1}, "neighbours": {"K1": "4 S (1 at 3.10, 2 at 3.11 and 1 at 3.15 Å) [KS₄, with angles of 77, 104, 109 and 137°]", "K2": "6 S at 3.17 to 3.62 Å, 1 Fe at 3.40 Å and 2 K at 3.49 Å [KS₆ octahedron, uneven bonds, angles 68 to 102°]", "Fe": "4 S (3 at 2.40 and 1 at 2.41 Å) [FeS₄ tetrahedron]", "S1": "1 Fe at 2.41 Å and 9 K (3 at 3.15, 3 at 3.25 and 3 at 3.62 Å)", "S2": "1 Fe at 2.40 Å and 7 K at 3.10 to 3.34 Å"}, "lowest_mixture_of_other_formulas": [{"formula": "K9Fe2S7", "space_group": "P2_13", "share_of_atoms": 0.654, "formation_energy_eV_per_atom": -1.229, "structure_is_from": "the Materials Project"}, {"formula": "K2S", "space_group": "Fm-3m", "share_of_atoms": 0.327, "formation_energy_eV_per_atom": -1.27, "structure_is_from": "the Materials Project"}, {"formula": "Fe", "share_of_atoms": 0.018}], "energy_above_that_mixture_meV_per_atom": 26}, "structure": {"cell": {"a": 9.743, "c": 7.571}, "sites": [["K", "6c", 0.1468, 0.8532, 0], ["K", "6c", 0.4719, 0.5281, 0.3205], ["Fe", "2b", "1/3", "2/3", 0.7035], ["S", "2b", "1/3", "2/3", 0.022], ["S", "6c", 0.1981, 0.8019, 0.607]], "relaxed_in": "r²SCAN+rVV10", "before_relaxation": {"source": "a guess, made by putting other elements into another crystal's structure, and relaxing or resizing it with learned potentials", "space_group": "P6_3mc", "cell": {"a": 9.841, "c": 7.696}, "sites": [["K", "6c", 0.1459, 0.8541, 0], ["K", "6c", 0.4714, 0.5286, 0.3231], ["Fe", "2b", "1/3", "2/3", 0.7094], ["S", "2b", "1/3", "2/3", 0.02], ["S", "6c", 0.1997, 0.8003, 0.6117]]}}, "notes_on_the_results": {"notes": ["The lowest orders lie so close that the rougher and the final runs rank them differently, so the kind of order isn't decided.", "The relaxed crystal is itself among the listed phases, one built by analogy with a form of K₆MnS₄.", "A distortion to a lower symmetry strains the crystal by up to 0.3% and shifts atoms by up to 0.05 Å, which is averaged out in the structure that is given.", "The band gap is indirect, from M to Γ. The least direct gap lies at Γ."], "on_the_method": {"known_error": "On compounds with a large volume per atom in our tests, it missed measured formation enthalpies by 0.06 eV per atom and volumes by 1.7% on average. Its competing phases and elements may have used any of our builds. Put on one zero, their energies agreed within 0.13 meV per atom in nine of ten, but about one magnetic run in fifty ended in another state."}}, "run_times": {"relaxation_and_ground_state": ["The learned potential PET-OMat, first guess at the structure, which DFT may not use (22 atoms): 15 s on 4 vCPUs (AMD EPYC).", "r²SCAN+rVV10 single point (22 atoms, 3×3×3 k-mesh, spin-polarised): 3.0 min on 4 vCPUs (Intel Xeon).", "r²SCAN+rVV10 single point, 3 runs (22 atoms, spin-polarised): from 51 s (96 k-points, light settings) to 92 s (175 k-points) on 16 vCPUs (Intel Xeon), summing to 3.8 min.", "r²SCAN+rVV10 relaxation (22 atoms, 80 k-points, spin-polarised, 5 steps): 3.0 min on 16 vCPUs (Intel Xeon).", "r²SCAN+rVV10 single point, 12 runs: from 17 s (22 atoms, 96 k-points, light settings) to 2.9 min (44 atoms, 40 k-points, spin-polarised) on 16 vCPUs (Intel Xeon), summing to 15 min.", "r²SCAN+rVV10 relaxation, 2 runs (44 atoms, 18 k-points, spin-polarised, 4 steps): 69 s to 1.9 min each on 16 vCPUs (Intel Xeon).", "r²SCAN+rVV10 single point with band energies, 2 runs (22 atoms, 72 k-points, spin-polarised): 66 s (bands at 10 k-points) and 2.2 min (bands at 76 k-points) on 16 vCPUs (Intel Xeon).", "Together these used 7.7 vCPU-hours."]}}